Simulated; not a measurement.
{"property": "core-level binding energies and their shifts (XPS)", "surface": "Ir(111), with a quarter layer of O in fcc hollows (2×2)", "species": "CF2 (difluorocarbene), after a reaction on the surface. It is split into CF (bonded to the surface's Ir and O) and F (bonded to the surface's Ir). Within the adsorbate 1 C–F bond opened. Within the slab 2 Ir–O bonds opened.", "structure_from": "r²SCAN+rVV10 in our DFT code relaxed it, after a search with a learned potential. That search was for the whole adsorbate and met this product on the way, so other products may lie lower, and the barrier to it wasn't calculated. In that functional it lies at -3.62 eV from the clean slab and the free adsorbate.", "series": ["Core levels of the products of the adsorption of CFx on Ir(111), with a quarter layer of O in fcc hollows (2×2), changing the number of F", "Core levels of the products of the adsorption of CF2 on metals with adsorbed O, changing the metal, with its usual cover of O"], "slab": "The slab was cut from the bulk crystal, with 4 atomic layers. The lowest 2 are held at the bulk's places. Here its cell has 64 Ir, 4 O, C and 2 F in all, on 1.02 nm², which makes 0.98 of the added species per nm².", "definition": "A binding energy is the energy that takes one electron out of that atom's core shell, with the other electrons relaxed and the nuclei held, as in the main line of an X-ray photoelectron spectrum (XPS). It counts from the Fermi level. For a shift from a gas, the clean face's work function is added. A shift is this line less the other, so that a positive one is a higher binding energy. Its initial-state part is the change in the depth of the shell's Kohn–Sham level without a hole, and its final-state part is the rest, which is negative where the hole is better screened. Satellites, multiplets and vibrations are left out.", "method": "Plane-wave PAW DFT in VASP 6.6.1, in r²SCAN, RPBE and PBEsol, all on that one structure, with a cutoff of 450 eV, real-space projectors, Gaussian smearing of 0.15 eV, a shifted 3×3 mesh, and the Coulomb kernel cut off across the vacuum. The PAW files are Ir, O, C and F. Each energy is the difference of two self-consistent total energies, with and without the hole (ΔSCF). The hole is spherical and has no spin, and the rest of the core is frozen. The runs have no spin. The electron goes to the Fermi level. Our own classical correction, for a charge and its mirror image with the calculated dipole, takes out the repulsion of the hole's periodic images. Charges are Bader's, from critic2, and count the hole's own. They're only a rough guide to a shift, since a hole makes its atom's basin swell, and the border between two atoms of one element moves easily. So a species' gain of Bader electrons overstates what the hole draws from the slab, most of all where its atom is bonded to the surface. A bond here is a distance within about 0.4 Å of the sum of two covalent radii.", "scale": "The calculation gives only differences, so each functional is made to match one measured line of each element, which no shift depends on: F 1s at 694.31 eV in HF gas (as given by Beach, 1985); C 1s at 290.84 eV in CH4 gas (as given by Wang and Chong, 2025); Ir 4f7/2 at 60.8 eV from the Fermi level in iridium (as given by the X-Ray Data Booklet); O 1s at 539.9 eV in H2O gas (as given by Ozaki et al., 2016).", "known_errors": "Our lab check was on faces of metals, clean and with atoms or small molecules. r²SCAN missed 19 measured shifts of the substrate's own top atoms by 0.07 eV on average, or 20% of their mean size (RPBE by 0.06 eV and PBEsol by 0.06 eV), and by 0.1 at most, and had the right sign in 15 of the 15 of 0.2 eV or more. It missed 34 binding energies by 0.20 eV on average, or 0.05% (RPBE by 0.26 eV and PBEsol by 0.27 eV), and by 0.7 at most. In a change of those from one species or surface to another it missed by 0.29 eV, or 23% of the changes' mean size. That met our own marks. It had no case like this one, with such a species on this sort of substrate, so these values' errors may be larger. On the molecules by which we chose the PAW files, r²SCAN's shifts differed on average from those of all-electron PySCF, whose whole core relaxes, by 0.03 eV for F (3%; 8 molecules; 0.01 eV in the final-state part alone), 0.05 eV for C (1%; 10 molecules; 0.03 eV in the final-state part alone) and 0.03 eV for O (2%; 8 molecules; 0.05 eV in the final-state part alone). No all-electron calculation has tested the frozen core of Ir. In tests on Al, Cu or Ru, a line moved by 0.02 eV on average and 0.07 at most with the holes twice as far apart, at the same coverage (6 holes, in PBEsol); by 0.01 eV on average and 0.02 at most with a finer k-mesh (6 holes, in PBEsol); by 0.04 eV on average and 0.14 at most with a cutoff of 600 eV and exact projectors (6 holes, in r²SCAN). At the top of a tall species the holes' distance moved one by 0.11 eV. No thicker slab of a metal was tested. No shift of a surface species from a free molecule was checked against measurements, and such a one also has the error of the face's vacuum level. The lines are for this coverage, and include the field of the species in the other cells. In three PBEsol tests outside metals, a quarter of the coverage moved a line by 0.14 to 0.37 eV, or 14 to 27% of the species' change to the vacuum level. A line also depends on its structure: bonds 0.02 Å shorter moved one molecule's Hf 4f by 0.22 eV.", "substrate": {"about": "Its own lines are of a hole in a supercell of 64 atoms of the bulk crystal, at the slab's calculated lattice. The scales' crystals have lattices of their own, so even a pure metal's line can differ a little from the one that sets its scale.", "binding_energy_eV": {"Ir 4f7/2": {"r²SCAN": 60.81, "RPBE": 60.81, "PBEsol": 60.81}}, "clean_face's_work_function_eV": {"r²SCAN": 5.71, "RPBE": 5.47, "PBEsol": 5.73}, "work_function_with_the_species_in_r²SCAN_eV": 6.16}, "lines": [{"line": "F 1s", "atom": "F1", "which_is": "F, bonded to Ir of the surface", "atoms_like_it_with_itself": 1, "bond_lengths_ang": {"surface Ir": [1.95]}, "height_over_the_clean_face's_outermost_heavy_atom_ang": 0.7, "binding_energy_eV": {"r²SCAN": 681.88, "RPBE": 682.01, "PBEsol": 682.11}, "shifts": [{"from": "free CF2's F bonded to C", "eV": {"r²SCAN": -7.9, "RPBE": -7.87, "PBEsol": -7.68}, "initial-state_part_in_r²SCAN_eV": -3.3, "final-state_part_in_r²SCAN_eV": -4.6}], "in_r²SCAN": {"bader_charge_without_and_with_the_hole_e": [-0.58, 0.01], "species'_gain_of_bader_electrons_with_the_hole": 0.47, "correction_for_the_hole's_images_already_included_eV": -0.01}}, {"line": "C 1s", "atom": "C2", "which_is": "C in CF, bonded to F, and to O and Ir of the surface", "atoms_like_it_with_itself": 1, "bond_lengths_ang": {"F": [1.32], "surface O": [1.24], "surface Ir": [1.98]}, "height_over_the_clean_face's_outermost_heavy_atom_ang": 0.7, "binding_energy_eV": {"r²SCAN": 287.2, "RPBE": 287.06, "PBEsol": 287.23}, "shifts": [{"from": "free CF2's C bonded to 2 F", "eV": {"r²SCAN": -5.28, "RPBE": -5.34, "PBEsol": -5.15}, "initial-state_part_in_r²SCAN_eV": -0.01, "final-state_part_in_r²SCAN_eV": -5.27}], "in_r²SCAN": {"bader_charge_without_and_with_the_hole_e": [1.45, 0.55], "species'_gain_of_bader_electrons_with_the_hole": 1.59, "correction_for_the_hole's_images_already_included_eV": 0.0}}, {"line": "F 1s", "atom": "F3", "which_is": "F in CF, bonded to C", "atoms_like_it_with_itself": 1, "bond_lengths_ang": {"C": [1.32]}, "height_over_the_clean_face's_outermost_heavy_atom_ang": 1.8, "binding_energy_eV": {"r²SCAN": 685.99, "RPBE": 686.04, "PBEsol": 686.08}, "shifts": [{"from": "free CF2's F bonded to C", "eV": {"r²SCAN": -3.79, "RPBE": -3.84, "PBEsol": -3.72}, "initial-state_part_in_r²SCAN_eV": -0.53, "final-state_part_in_r²SCAN_eV": -3.26}], "in_r²SCAN": {"bader_charge_without_and_with_the_hole_e": [-0.65, 0.03], "species'_gain_of_bader_electrons_with_the_hole": 0.66, "correction_for_the_hole's_images_already_included_eV": -0.07}}, {"line": "Ir 4f7/2", "atom": "Ir4", "which_is": "surface Ir bonded to 9 Ir, and to C of the species", "atoms_like_it_with_itself": 1, "bond_lengths_ang": {"Ir": "2.66 to 2.78", "species C": [1.98]}, "height_over_the_clean_face's_outermost_heavy_atom_ang": -1.1, "binding_energy_eV": {"r²SCAN": 60.78, "RPBE": 60.76, "PBEsol": 60.75}, "shifts": [{"from": "the substrate's own line", "eV": {"r²SCAN": -0.02, "RPBE": -0.04, "PBEsol": -0.06}, "initial-state_part_in_r²SCAN_eV": -0.25, "final-state_part_in_r²SCAN_eV": 0.23}], "in_r²SCAN": {"bader_charge_without_and_with_the_hole_e": [0.09, -0.08], "correction_for_the_hole's_images_already_included_eV": 0.0}}, {"line": "O 1s", "atom": "O5", "which_is": "surface O bonded to Ir, and to C of the species", "atoms_like_it_with_itself": 1, "bond_lengths_ang": {"Ir": [2.17], "species C": [1.24]}, "height_over_the_clean_face's_outermost_heavy_atom_ang": 0.8, "binding_energy_eV": {"r²SCAN": 531.0, "RPBE": 531.03, "PBEsol": 531.17}, "in_r²SCAN": {"bader_charge_without_and_with_the_hole_e": [-1.09, -0.72], "correction_for_the_hole's_images_already_included_eV": -0.01}}, {"line": "Ir 4f7/2", "atom": "Ir6", "which_is": "surface Ir bonded to 9 Ir, and to F of the species", "atoms_like_it_with_itself": 1, "bond_lengths_ang": {"Ir": "2.68 to 2.75", "species F": [1.95]}, "height_over_the_clean_face's_outermost_heavy_atom_ang": -1.2, "binding_energy_eV": {"r²SCAN": 60.79, "RPBE": 60.8, "PBEsol": 60.81}, "shifts": [{"from": "the substrate's own line", "eV": {"r²SCAN": -0.02, "RPBE": -0.01, "PBEsol": 0.01}, "initial-state_part_in_r²SCAN_eV": -0.02, "final-state_part_in_r²SCAN_eV": 0.0}], "in_r²SCAN": {"bader_charge_without_and_with_the_hole_e": [0.31, 0.13], "correction_for_the_hole's_images_already_included_eV": 0.0}}], "agreement_of_the_functionals": {"shifts_whose_sign_they_agree_on": 3, "shifts_whose_sign_they_disagree_on": 0, "other_shifts_within_0.1_eV_of_zero_in_one_or_more": 2, "their_mean_span": "0.12 eV, or 3% of the shifts' mean size"}, "clean_face's_top_atoms'_binding_energies_in_r²SCAN_eV": ["O bonded to 3 Ir, 0.0 Å deep: 530.22", "Ir bonded to O and 9 Ir, 1.2 Å deep: 60.71", "Ir bonded to 9 Ir, 1.3 Å deep: 60.08", "Ir bonded to 12 Ir, 3.4 Å deep: 60.88"], "structure": {"about": "In Å, with z along the outward normal. The atoms with lines are numbered, and the rest of the species and the slab's nearest atoms follow.", "cell_ang": [[10.844, 0.0, 0.0], [-5.422, 9.391, 0.0], [0.0, 0.0, 20.0]], "atoms": ["F1 0.00 0.00 0.00", "C2 2.52 0.83 -0.04", "F3 2.89 0.21 1.06", "Ir4 2.85 0.09 -1.85", "O5 1.95 1.92 0.12", "Ir6 0.11 0.07 -1.94", "Ir 1.49 2.45 -1.93", "Ir 4.14 -2.23 -1.89", "Ir 1.48 0.84 -4.11", "Ir 0.13 -1.48 -4.13", "Ir -1.21 0.85 -4.13", "Ir 5.52 0.10 -1.97", "Ir 1.55 -2.28 -1.92", "Ir -1.31 -2.26 -1.91", "Ir -2.62 0.01 -1.91", "Ir -1.20 2.48 -1.91", "Ir 4.25 2.46 -2.01", "Ir 2.84 -1.49 -4.13", "Ir 4.19 0.85 -4.15", "O 0.10 -3.03 -0.69", "O -2.58 1.62 -0.69"]}, "run_times": ["the ground state of a slab in VASP, in PBEsol and then RPBE and then r²SCAN (71 atoms): 2,252 s on 16 vCPUs (Intel Xeon).", "a core hole of a slab in VASP, in PBEsol and then RPBE and then r²SCAN, 6 runs (71 atoms): 1,396 to 3,120 s each on 16 vCPUs (AMD EPYC, Intel Xeon)."]}